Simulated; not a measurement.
{"material": "Pm-3m TmTl(110) on Pm-3m PrCd(110)", "family": "joints between two conductors", "design": {"substrate": "PrCd", "film": "TmTl", "fit": 1}, "method": "One abrupt interface between two stoichiometric slabs in vacuum, at 0 K, with the film strained to the substrate. Indices are on the axes of each space group's standard setting. Each crystal was relaxed beforehand in r²SCAN+rVV10 in VASP. The learned potential PET-MAD ranked its faces and endings, and with D3 chose the arrangement, and but for magnetic metals and some other magnets set the film's thinning and inner displacements and each slab's far face, which DFT holds as they are. r²SCAN+rVV10 in our DFT code (PAW, 480 eV, dipole correction) relaxed up to 6 Å on each side of the interface, and the same atoms of each slab alone, for up to three pairs of endings. The values are those of the pair with the highest work of separation less the cost of its two cuts, which is the potential's less what the bare slabs gain in DFT.", "check_against_measurements": {"summary": "The works were compared with published values for 30 pairs. The 6 pairs of solid elements, whose values rest on estimated surface energies, were 0.27 J/m² off (root mean square), but the 24 of a metal on a carbide, nitride or boride, mostly measured as liquid drops and then raised by 28% (the median by which the solid metals' calculated surface energies exceed their liquids' measured surface tensions), were 1.3 J/m² too high on average, and their differences hardly beat predicting none (1.15 against 1.26 J/m²). The work functions of 41 faces, nearly all of elements, were 0.31 eV off, and 0.11 eV too low on average. Works between other compounds, and the distance, are unchecked. About a fifth of the library was added after this comparison: most of its magnets, ordered alloys and semimetals, every crystal of over 24 atoms, and those with Pr, Nd or a noble gas.", "properties": {"work of separation": {"bar": "missed, with an error in a change of 1.18 J/m², against a bar of 0.45 and 1.44 for predicting no change", "least_change_taken_as_resolved": "1.45 J/m²"}, "contact potential": {"bar": "missed, with an error in a change of 0.41 eV, against a bar of 0.30 and 0.82 for predicting no change", "least_change_taken_as_resolved": "0.45 eV"}}}, "known_limit": "Where our DFT code holds a lanthanide's 4f shell in the core, it uses pslibrary's PAW files with an added f projector. That projector was set by agreement with VASP, so a repeat in VASP isn't wholly independent.", "warnings": ["The 4f electrons of Pr and Tm are held in the core, as for a trivalent atom, by pslibrary's PAW files with an added f projector that was set by agreement with VASP.", "Nothing tests how far the two crystals would react in time, or whether this interface could be grown. Other faces, endings or oxygen contents can give very different values."], "substrate": {"formula": "PrCd", "space_group": "Pm-3m", "lattice_lengths_A": [3.85, 3.85, 3.85], "face": "(110)", "cells_in_the_ending": 1, "outer_planes_before_relaxing": "PrCd, PrCd at 2.7 Å", "on_the_relaxed_bare_face": "each element's outermost atom lies at a depth of 0.0 Å for Cd and 0.1 Å for Pr", "bare_work_function_eV": 3.54}, "film": {"formula": "TmTl", "space_group": "Pm-3m", "lattice_lengths_A": [3.707, 3.707, 3.707], "face": "(110)", "cells_in_the_ending": 1, "outer_planes_before_relaxing": "TmTl, TmTl at 2.6 Å", "on_the_relaxed_bare_face": "each element's outermost atom lies at a depth of 0.0 Å for Tl and 0.2 Å for Tm", "note": "The lattice lengths are the unstrained crystal's, and the bare levels the strained film's.", "bare_work_function_eV": 3.8}, "fit": "1 cell of TmTl(110) on 1 of PrCd(110), with [001] along [001], in 21.0 Å² and 20 atoms; the film is strained by +3.8% and +3.8% in the plane and −3.9% along its normal", "values": {"work_of_separation_J_per_m2": 2.12, "shortest_distance_across_A": 3.23, "contact_potential_eV": 0.26}, "standard_errors": {}, "definitions": {"work_of_separation_J_per_m2": "The energy to part the interface into two relaxed slabs, with the film still strained.", "shortest_distance_across_A": "The shortest distance between an atom of the substrate and one of the film.", "contact_potential_eV": "The film's work function less the substrate's, on the bare faces that join."}, "search": ["the learned potential PET-MAD, with D3's dispersion, relaxed 32 placings, and has a work of separation of 2.17 J/m² for this one", "PrCd ends, before relaxing and in one cell of its face, in PrCd, PrCd at 2.7 Å", "TmTl ends, before relaxing and in one cell of its face, in TmTl, TmTl at 2.6 Å", "the potential has no spin, and was given La in place of Pr and Y in place of Tm"], "other_endings": [], "bonding": "shortest distance across 3.23 Å (Tm–Cd, the film's atom first); contacts within 1.17 times their covalent radii and 0.7 Å of both atoms' shortest: Tm–Cd 9.5 per nm² at 3.23 Å, Tl–Pr 9.5 per nm² at 3.34 Å, Tm–Pr 9.5 per nm² at 3.83–3.84 Å", "structure": {"cell_A": [[3.85, 0.0, 0.0], [0.0, 5.444, 0.0], [0.0, 0.0, 38.4]], "symbols": "Pr Cd Pr Cd Pr Cd Pr Cd Pr Cd Tm Tl Tm Tl Tm Tl Tm Tl Tm Tl", "substrate_atoms": 10, "positions_from_the_learned_potential_A": [[0.0, 5.44, 7.0], [1.93, 2.72, 7.26], [3.85, 2.72, 9.95], [1.93, 0.0, 9.67], [0.0, 0.0, 12.65], [1.92, 2.72, 12.65], [0.02, 2.73, 15.46], [1.94, 0.02, 15.36], [0.01, 0.01, 18.15], [1.93, 2.73, 18.26], [0.01, 2.75, 31.26], [1.94, 0.03, 31.4], [0.02, 0.02, 28.68], [1.94, 2.75, 28.67], [0.02, 2.74, 26.09], [1.94, 0.02, 26.09], [0.01, 0.02, 23.5], [1.94, 2.75, 23.5], [0.01, 2.74, 20.9], [1.94, 0.02, 20.86]], "relaxed_positions_A": [[0.0, 5.44, 7.0], [1.93, 2.72, 7.26], [3.85, 2.72, 9.95], [1.93, 0.0, 9.67], [0.0, 0.0, 12.65], [1.92, 2.72, 12.65], [0.01, 2.73, 15.43], [1.93, 0.01, 15.37], [0.01, 0.01, 18.1], [1.93, 2.73, 18.21], [0.0, 2.75, 31.09], [1.93, 0.03, 31.23], [0.01, 0.02, 28.51], [1.93, 2.75, 28.5], [0.01, 2.74, 25.92], [1.94, 0.02, 25.92], [0.01, 0.02, 23.4], [1.94, 2.74, 23.38], [0.01, 2.74, 20.81], [1.93, 0.02, 20.84]], "largest_force_eV_per_A": 0.016}, "run_times": ["structure search with the learned potential PET-MAD and D3 (20 atoms): 82 s on 16 vCPUs (AMD EPYC).", "r²SCAN+rVV10 relaxation of a slab in our DFT code, 3 runs (10 to 20 atoms): 25 to 114 s each on 16 vCPUs (AMD EPYC, Intel Xeon).", "r²SCAN+rVV10 single point of a slab in our DFT code, 3 runs (10 to 20 atoms): 9 to 47 s each on 16 vCPUs (AMD EPYC)."]}